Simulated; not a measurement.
{"formula": "YZnGa5", "space_group": "P4/mmm", "property": "orbital make-up of the electronic states", "method": {"name": "r²SCAN, with Löwdin's projections of the states", "program": "our DFT code", "known_error": "In our tests on 61 crystals, our DFT code and VASP agreed within 0.05 eV on a centre and 1 point on a share nine times in ten, but another choice of orbitals often changes a share by 10 to 60% of itself, and typically moves a centre by 0.1 eV, or by 0.3 for an early metal's d and 0.7 for a metal's p."}, "notes": ["Our DFT code projects the states on free atoms' orbitals, made orthogonal by Löwdin's method, and our own script averages over energy, so counts and shares are approximate.", "A shell's centre is the mean energy of the middle 80% of its filled states, over all its element's atoms, and its marks are the means around their 10% and 90% points. Its count includes its share of the bonds, so a formally empty shell has one too.", "In our tests against measurement (in arXiv:1505.05245 and arXiv:2007.11150), r²SCAN put the d states of Zn and Cd 1.6 to 3.2 eV too high.", "Energies are from the Fermi level, and states are counted down to −17 eV. A shell may have gaps between its marks, so its centre is a mean and needn't be a level. Weight in a distant band can pull a mark far out, and the centre too.", "Densities of states are of both spins, and are converged to about 5%, except beside narrow peaks and in dips. Those at the Fermi level are averaged over about 0.1 eV, so beside a steep edge they take in its tail.", "The rest of the states lies in shells that aren't named, such as most elements' outer s, or in no orbital, as between the atoms. Most metals' empty p shells aren't projected on, so their neighbours' counts and shares take in part of that weight.", "The d shell of Y is wide enough to take in part of the neighbours' states, so its weight in the filled states and at the Fermi level can be too high."], "values": {"filled_shells": {"Y 4d": {"electrons_per_atom": 2.4, "centre_eV": -3.12, "lower_mark_eV": -7.2, "upper_mark_eV": -0.7}, "Zn 3d": {"electrons_per_atom": 9.9, "centre_eV": -8.23, "lower_mark_eV": -8.5, "upper_mark_eV": -7.8}, "Ga 4s": {"electrons_per_atom": 1.2, "centre_eV": -6.21, "lower_mark_eV": -9.6, "upper_mark_eV": -1.7}, "Ga 4p": {"electrons_per_atom": 2.1, "centre_eV": -3.68, "lower_mark_eV": -8.4, "upper_mark_eV": -0.8}}, "states_at_the_fermi_level_per_eV_per_atom": 0.3, "mean_states_per_eV_per_atom_in_ranges_from_the_fermi_level": {"−1.5 to 0 eV": 0.34, "−0.3 to 0 eV": 0.29, "0 to 0.3 eV": 0.35, "0 to 1.5 eV": 0.38}, "shares_at_the_fermi_level_percent": {"Ga 4p": 58, "Ga 4s": 21, "Y 4d": 15, "Zn 3d": 1, "the rest": 5}, "states_at_the_fermi_level_per_eV_per_atom_of_its_element": {"Y 4d": 0.31, "Zn 3d": 0.02, "Ga 4s": 0.087, "Ga 4p": 0.24}}, "structure": {"cell": {"a": 4.442, "c": 6.7}, "sites": [["Y", "1a", 0, 0, 0], ["Zn", "1b", 0, 0, 0.5], ["Ga", "1c", 0.5, 0.5, 0], ["Ga", "4i", 0, 0.5, 0.2984]], "relaxed_in": "r²SCAN", "starting_structure": "a calculated one from the Alexandria database"}, "ground_state": {"method": "r²SCAN", "program": "our DFT code", "energy_above_hull_meV_per_atom": 106, "magnetic_order": "none"}, "notes_on_the_results": {"notes": ["Within 1.5 eV of the Fermi level the density of states, per eV and atom and averaged over about 0.1 eV, is highest (0.46) at +0.85 eV. Within 1.5 eV of the Fermi level it is lowest (0.27) at −0.05 eV."]}, "run_times": {"this_property": ["Our DFT code, r²SCAN single point with density of states (7 atoms, 384 k-points, 2,250-point k-mesh for the density of states): 35 s on 4 vCPUs (AMD EPYC)."]}}